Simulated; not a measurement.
{"material": "amorphous C₄₉H₄₀Si₁₁ at 1.890 g/cm³", "family": "covalent amorphous films", "design": {"base": "C", "second": "H", "second_percent": 40, "third": "Si", "third_percent": 11, "fourth": null, "fourth_percent": 0, "packing": 80}, "nominal_atomic_percent": {"C": 49.0, "H": 40.0, "Si": 11.0}, "method": "One cell of this glass, which learned potentials quenched from the melt and DFT then relaxed. One cell's values scatter about the glass's. Springs hindered gas molecules from forming while it was hot, and where there is Si they also hinder any O from bonding to C or H. The density is an input. So fast a quench leaves far more dangling bonds than a real film has, and the composition may really crystallise or unmix. VASP then calculated the cells in r²SCAN+rVV10 at one k-point, without spin. A cell counts as relaxed if no force is over 0.15 eV/Å. A learned potential proposes how the ions follow a strain or a field, and directions in which it slides are pinned. That can leave one cell's modulus a fifth too high. The moduli are Voigt's averages, an upper bound. Neighbours are counted within 0.4 Å of the sum of their covalent radii but not across four-membered rings, and their means are over the atoms other than hydrogen. The mean bond length averages each kind of bond's median, and leaves out bonds to hydrogen. The formation energy is from the elements' crystals and molecules, whose runs had their own cutoff and k-meshes, with no correction. The electrons' responses are plain r²SCAN's. The spectrum is of independent electrons on a finer mesh, with the empty bands raised by HSE06's shift. The index is at 633 nm, from ε∞ in a finite field, with that spectrum's dispersion. A defect's absorption can pull a cell's index below √ε∞.", "check_against_measurements": {"summary": "Against measurements on deposited films, at their measured densities, this method's mean error, and its root-mean-square error in a change, were: Young's modulus 15% high and 31% (9 cases, and 4 with no value); index 31% high and 76% (10 cases, and 7 with no value); dielectric constant κ 4% low and 23% (13 cases, and 1 with no value). Over amorphous materials of all sorts, they were 1% high and 2% for 50 bond lengths, and 1% high and 13% for 53 coordination numbers. The index did no better than predicting no change. No formation energy or thermal conductivity was compared.", "properties": {"Young's modulus": {"bar": "missed, with an error in a change of 31%, against a bar of 22% and 143% for predicting no change", "least_change_taken_as_resolved": "37%"}, "dielectric constant κ": {"bar": "missed, with an error in a change of 23%, against a bar of 15% and 40% for predicting no change", "least_change_taken_as_resolved": "27%"}, "mean bond length": {"bar": "missed, with an error in a change of 2.7% among films, against a bar of 2% and 22% for predicting no change", "least_change_taken_as_resolved": "4%"}, "mean coordination number": {"bar": "missed, with an error in a change of 13% (15% among films), against a bar of 10% and 69% for predicting no change", "least_change_taken_as_resolved": "17%"}}, "failed": {"refractive index": "an error in a change of 76%, against a bar of 3.5% and 18% for predicting no change"}}, "atoms_in_the_cell": {"C": 68, "H": 56, "Si": 15}, "density_g_per_cm3": 1.89, "youngs_modulus_gpa": 109.059, "mean_coordination": 3.59, "mean_bond_length_angstrom": 1.66, "formation_energy_ev_per_atom": 0.14, "pressure_gpa": 4.247, "bulk_modulus_gpa": 80.316, "shear_modulus_gpa": 42.813, "electronic_dielectric_constant": 5.845, "hse06_gap_between_levels_at_gamma_ev": 1.098, "failures": [], "structure_from_the_learned_potential": {"cubic_cell_side_angstrom": 10.438, "positions_angstrom": {"C": [[0.775, 7.153, 1.167], [7.011, 10.074, 5.859], [7.072, 1.838, 10.372], [5.768, 4.588, 1.886], [8.717, 2.723, 3.121], [2.345, 10.022, 2.544], [7.648, 10.209, 3.469], [3.038, 3.97, 5.462], [5.952, 0.544, 5.281], [8.358, 6.684, 5.918], [3.157, 7.359, 7.181], [4.844, 1.712, 8.408], [0.834, 4.644, 0.194], [9.656, 2.308, 9.174], [3.871, 3.901, 4.27], [0.349, 3.108, 6.46], [4.447, 5.099, 3.936], [7.032, 3.29, 9.951], [3.736, 0.966, 4.063], [0.482, 0.135, 6.917], [6.664, 0.041, 2.346], [7.467, 7.789, 6.254], [4.658, 10.362, 4.704], [6.773, 8.42, 7.474], [8.689, 5.309, 1.19], [2.6, 8.227, 8.141], [10.424, 1.817, 1.281], [8.728, 5.466, 6.727], [9.057, 1.094, 9.263], [9.596, 8.085, 2.67], [0.127, 2.079, 5.305], [7.581, 8.725, 3.9], [6.826, 0.322, 8.352], [9.697, 6.516, 8.909], [6.854, 7.814, 8.876], [5.678, 4.882, 7.841], [5.382, 0.441, 8.33], [8.687, 5.496, 8.293], [1.354, 7.881, 8.71], [2.533, 2.781, 10.02], [1.226, 6.984, 3.59], [7.389, 0.632, 4.739], [0.609, 6.786, 8.266], [9.618, 10.236, 9.766], [5.263, 8.589, 7.313], [1.144, 5.967, 7.268], [8.814, 7.896, 3.772], [6.074, 4.422, 6.402], [3.075, 5.344, 5.81], [1.101, 0.962, 5.832], [1.538, 10.42, 4.788], [4.756, 7.074, 5.412], [2.63, 0.092, 9.151], [7.265, 8.758, 5.313], [2.268, 0.644, 3.644], [7.588, 1.031, 9.208], [10.104, 2.587, 2.513], [0.426, 7.48, 2.442], [9.039, 6.841, 4.696], [2.445, 6.195, 6.774], [4.048, 5.999, 4.969], [5.445, 5.371, 2.936], [3.291, 9.448, 8.421], [3.231, 2.297, 0.863], [4.628, 9.626, 8.043], [4.441, 7.667, 6.647], [4.639, 7.917, 0.979], [7.374, 9.86, 7.332]], "H": [[5.195, 3.672, 1.781], [4.856, 9.505, 4.064], [0.169, 10.316, 10.199], [5.326, 3.732, 6.022], [1.823, 6.886, 1.036], [4.074, 3.028, 3.701], [2.756, 1.427, 1.285], [3.022, 0.145, 10.174], [0.636, 9.917, 4.399], [2.97, 5.267, 8.784], [3.088, 10.229, 1.781], [1.57, 10.359, 9.238], [5.684, 7.666, 1.148], [8.454, 9.777, 7.409], [4.252, 1.373, 3.19], [4.282, 2.042, 0.695], [7.878, 2.427, 2.492], [6.092, 1.477, 0.239], [3.519, 5.122, 0.644], [2.143, 9.625, 5.239], [8.665, 10.419, 3.123], [7.058, 10.144, 1.386], [3.725, 1.752, 4.81], [7.746, 1.686, 0.769], [10.038, 10.089, 6.483], [0.164, 0.697, 7.776], [6.029, 8.195, 9.47], [8.953, 9.823, 0.088], [1.336, 7.681, 4.418], [9.529, 1.32, 0.94], [4.559, 8.955, 0.664], [6.796, 8.223, 3.312], [0.693, 1.011, 1.501], [0.972, 8.468, 9.527], [9.21, 8.699, 1.866], [1.137, 9.769, 7.229], [1.915, 3.49, 3.399], [9.218, 7.492, 8.946], [10.346, 2.681, 7.358], [4.687, 5.338, 7.823], [5.719, 1.361, 5.957], [6.422, 1.097, 2.279], [4.077, 7.765, 1.897], [4.236, 7.272, 0.202], [3.219, 3.062, 1.641], [5.601, 7.419, 4.85], [1.074, 4.566, 1.273], [9.656, 9.506, 8.958], [2.651, 9.082, 3.007], [5.973, 6.315, 3.047], [2.187, 6.584, 3.285], [6.094, 5.258, 5.713], [1.393, 9.81, 2.06], [5.732, 9.947, 2.498], [7.747, 8.144, 9.409], [4.153, 9.952, 5.577]], "Si": [[8.449, 3.612, 8.679], [6.896, 5.95, 8.927], [5.798, 3.245, 8.655], [7.059, 4.875, 0.583], [0.635, 2.838, 10.285], [9.362, 4.405, 2.595], [8.615, 2.12, 4.872], [2.581, 4.641, 10.044], [3.021, 1.84, 8.549], [0.041, 4.888, 6.284], [7.807, 3.747, 6.404], [2.131, 2.574, 6.494], [1.066, 2.316, 3.64], [10.061, 6.021, 0.247], [10.418, 5.685, 4.199]]}}, "structure_relaxed_by_dft": {"cubic_cell_side_angstrom": 10.438, "positions_angstrom": {"C": [[0.814, 7.151, 1.129], [7.012, 10.082, 5.857], [7.05, 1.828, 10.399], [5.74, 4.613, 1.845], [8.694, 2.771, 3.148], [2.327, 10.002, 2.547], [7.662, 10.203, 3.461], [3.024, 3.98, 5.435], [5.944, 0.538, 5.274], [8.353, 6.656, 5.905], [3.153, 7.373, 7.174], [4.836, 1.727, 8.38], [0.831, 4.65, 0.15], [9.639, 2.29, 9.175], [3.868, 3.911, 4.239], [0.34, 3.098, 6.463], [4.45, 5.106, 3.916], [6.991, 3.282, 9.97], [3.721, 0.962, 4.055], [0.487, 0.168, 6.949], [6.671, 0.036, 2.338], [7.455, 7.784, 6.25], [4.647, 10.358, 4.696], [6.774, 8.438, 7.481], [8.68, 5.33, 1.188], [2.592, 8.226, 8.146], [10.42, 1.824, 1.292], [8.726, 5.432, 6.721], [9.033, 1.071, 9.284], [9.625, 8.065, 2.669], [0.13, 2.073, 5.303], [7.6, 8.72, 3.894], [6.816, 0.337, 8.35], [9.677, 6.535, 8.893], [6.842, 7.829, 8.883], [5.673, 4.92, 7.825], [5.368, 0.452, 8.337], [8.673, 5.514, 8.287], [1.344, 7.888, 8.708], [2.537, 2.773, 10.011], [1.261, 6.93, 3.563], [7.393, 0.619, 4.732], [0.591, 6.8, 8.255], [9.613, 10.213, 9.765], [5.262, 8.597, 7.318], [1.146, 5.976, 7.261], [8.834, 7.89, 3.76], [6.071, 4.423, 6.402], [3.078, 5.345, 5.808], [1.097, 0.961, 5.832], [1.528, 10.402, 4.801], [4.774, 7.056, 5.417], [2.646, 0.102, 9.167], [7.265, 8.75, 5.317], [2.251, 0.623, 3.648], [7.569, 1.008, 9.241], [10.114, 2.654, 2.504], [0.46, 7.439, 2.411], [9.058, 6.837, 4.712], [2.441, 6.207, 6.769], [4.055, 6.0, 4.967], [5.475, 5.362, 2.934], [3.283, 9.451, 8.429], [3.215, 2.274, 0.859], [4.617, 9.632, 8.055], [4.448, 7.671, 6.651], [4.645, 7.92, 1.016], [7.378, 9.877, 7.329]], "H": [[5.113, 3.736, 1.695], [4.853, 9.501, 4.052], [0.152, 10.309, 10.23], [5.309, 3.743, 6.023], [1.855, 6.839, 1.014], [4.109, 3.033, 3.684], [2.748, 1.378, 1.244], [3.136, 0.194, 10.145], [0.622, 9.892, 4.422], [2.989, 5.301, 8.808], [3.071, 10.209, 1.779], [1.595, 10.373, 9.344], [5.699, 7.689, 1.176], [8.46, 9.8, 7.421], [4.228, 1.37, 3.173], [4.279, 2.051, 0.709], [7.86, 2.482, 2.508], [6.068, 1.466, 0.273], [3.548, 5.103, 0.66], [2.137, 9.61, 5.261], [8.675, 10.426, 3.101], [7.067, 10.139, 1.374], [3.708, 1.747, 4.809], [7.733, 1.7, 0.799], [10.005, 10.166, 6.537], [0.225, 0.762, 7.81], [5.997, 8.182, 9.473], [8.941, 9.759, 0.064], [1.43, 7.641, 4.38], [9.52, 1.316, 0.978], [4.544, 8.951, 0.671], [6.806, 8.207, 3.318], [0.692, 1.024, 1.522], [0.951, 8.493, 9.51], [9.289, 8.761, 1.905], [1.122, 9.778, 7.244], [1.956, 3.461, 3.384], [9.204, 7.517, 8.933], [10.338, 2.683, 7.373], [4.683, 5.38, 7.832], [5.713, 1.384, 5.922], [6.426, 1.094, 2.277], [4.097, 7.784, 1.949], [4.24, 7.243, 0.263], [3.151, 3.02, 1.658], [5.611, 7.401, 4.838], [1.014, 4.528, 1.245], [9.692, 9.503, 8.937], [2.64, 9.061, 3.011], [6.075, 6.259, 3.098], [2.2, 6.479, 3.235], [6.152, 5.24, 5.686], [1.372, 9.788, 2.064], [5.739, 9.936, 2.49], [7.719, 8.173, 9.438], [4.13, 9.948, 5.567]], "Si": [[8.443, 3.628, 8.72], [6.892, 5.966, 8.923], [5.807, 3.268, 8.623], [7.062, 4.887, 0.577], [0.624, 2.831, 10.266], [9.372, 4.401, 2.572], [8.602, 2.112, 4.875], [2.595, 4.644, 10.057], [3.012, 1.845, 8.517], [0.037, 4.886, 6.289], [7.804, 3.725, 6.439], [2.121, 2.574, 6.463], [1.071, 2.312, 3.633], [10.053, 6.028, 0.234], [10.42, 5.681, 4.189]]}}, "run_times": ["melt and quenches on learned NEPs in LAMMPS, and an anneal on PET-MAD-S 1.6, 6 runs (139 to 141 atoms): 4,845 to 12,437 s each on 4 vCPUs (AMD EPYC, Intel Xeon).", "r²SCAN+rVV10 relaxation in VASP, 6 runs (139 to 141 atoms): 434 to 1,498 s each on 16 vCPUs (AMD EPYC, Intel Xeon).", "r²SCAN response to a field in VASP, with no result, 3 runs: 53 to 103 s each on 16 vCPUs (AMD EPYC, Intel Xeon).", "r²SCAN+rVV10 elastic constants in VASP, 6 runs (139 to 141 atoms): 594 to 1,380 s each on 16 vCPUs (AMD EPYC, Intel Xeon).", "HSE06 levels in VASP, 4 runs (139 to 141 atoms): 76 to 690 s each on 16 vCPUs (AMD EPYC, Intel Xeon).", "r²SCAN optical spectrum in VASP, 4 runs (139 to 141 atoms): 520 to 1,083 s each on 16 vCPUs (AMD EPYC).", "r²SCAN response to a field in VASP (139 atoms): 2,112 s on 16 vCPUs (AMD EPYC).", "r²SCAN+rVV10 force constants in VASP (139 atoms): 774 s on 16 vCPUs (AMD EPYC)."]}